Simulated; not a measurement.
{"formula": "ScTi2In", "space_group": "Cmcm", "property": "relaxed structure and formation energy", "method": {"name": "r²SCAN", "program": "dft", "known_error": "On alloys and other crystals with few anions or none in our tests, it missed measured formation enthalpies by 0.05 eV per atom and volumes by 1.5% on average. Its competing phases and elements may have used any of our builds. Put on one zero, their energies agreed within 0.13 meV per atom in nine of ten, but about one magnetic run in fifty ended in another state."}, "notes": ["A learned potential took the relaxation's first steps, and DFT finished it. No distortion of lower symmetry was looked for, except any that an order of spins or orbitals brings, so the crystal may be unstable against one.", "The hull is built from a list of measured and predicted phases of these elements, in the same method. Most of those were relaxed by a learned potential and then loosely by DFT, which in a few left the potential's cell as it was.", "In our tests the cohesive energies of 22 transition metals missed by 0.4 eV per atom on average, and a compound carries its elements' errors in proportion.", "The states at the Fermi level are averaged over about 0.1 eV.", "The formation energy is relative to hcp Sc (ferromagnetic in r²SCAN, unlike the real metal; the moments lower that metal by about 40 meV per Sc atom), ω-Ti (lower in r²SCAN than its usual form) and tetragonal In.", "Our list of phases has no other structure of this formula, so none was compared.", "r²SCAN can give a metal moments that are too large, or that the real one lacks, and can choose the wrong order."], "values": {"formation_energy_eV_per_atom": -0.245, "energy_above_hull_meV_per_atom": 33, "cohesive_energy_eV_per_atom": 4.19, "band_gap_eV": 0.0, "states_at_fermi_level_per_eV_per_atom": 0.48, "unenhanced_sommerfeld_coefficient_mJ_per_K2_per_mol_of_atoms": 1.14, "density_g_per_cm3": 5.24, "volume_Å3_per_atom": 20.24, "magnetic_order": "ferromagnetic", "kind_of_order_is_decided_in_this_method": true, "net_moment_μB_per_formula_unit": 3.77, "dimensions_of_bonding": 3, "is_polar": false, "nearest_neighbours_Å": {"Ti–Ti": 2.87, "Sc–In": 2.98}, "neighbours": {"Sc": "4 In (2 at 2.98 and 2 at 2.99 Å) and 8 Ti (6 at 3.13 and 2 at 3.16 Å) [anticuboctahedron]", "Ti": "4 Ti (2 at 2.87, 1 at 2.90 and 1 at 3.07 Å), 4 In (1 at 2.99, 2 at 3.09 and 1 at 3.30 Å) and 4 Sc (3 at 3.13 and 1 at 3.16 Å) [anticuboctahedron]", "In": "4 Sc (2 at 2.98 and 2 at 2.99 Å) and 8 Ti (2 at 2.99, 4 at 3.09 and 2 at 3.30 Å) [anticuboctahedron]"}, "lowest_mixture_of_other_formulas": [{"formula": "ScIn", "space_group": "P4/mmm", "share_of_atoms": 0.5, "formation_energy_eV_per_atom": -0.556, "structure_is_from": "the Materials Project"}, {"formula": "Ti", "share_of_atoms": 0.5}], "energy_above_that_mixture_meV_per_atom": 33, "lower_form_from_the_search_of_magnetic_orders": {"space_group": "P2_1/m", "cell": {"a": 5.968, "b": 4.907, "c": 6.128, "beta": 115.95}, "sites": [["Sc", "2e", 0.1695, 0.25, 0.3655], ["Ti", "2e", 0.1522, 0.25, 0.8702], ["Ti", "2e", 0.6591, 0.25, 0.8617], ["In", "2e", 0.6583, 0.25, 0.334]]}}, "structure": {"cell": {"a": 5.963, "b": 11.061, "c": 4.911}, "sites": [["Sc", "4c", 0, 0.1832, 0.25], ["Ti", "8g", 0.2572, 0.4328, 0.25], ["In", "4c", 0, 0.6649, 0.25]], "relaxed_in": "r²SCAN", "before_relaxation": {"source": "a calculated one from the Open Quantum Materials Database", "space_group": "Cmcm", "cell": {"a": 5.994, "b": 10.71, "c": 4.884}, "sites": [["Sc", "4c", 0, 0.1673, 0.25], ["Ti", "8g", 0.2404, 0.4289, 0.25], ["In", "4c", 0, 0.6707, 0.25]]}}, "notes_on_the_results": {"notes": ["The search of magnetic orders also led to another form, with space group P2_1/m and 20.17 Å³ per atom, which is 6 meV per atom lower, and which the energy above the hull doesn't count. That form is ferromagnetic, with moments of up to 1.37 μB within atomic spheres.", "Neighbours in that form: Sc has 4 In (3 at 2.97 and 1 at 3.01 Å) and 8 Ti at 2.99 to 3.25 Å [anticuboctahedron]. Ti1 has 4 Ti (2 at 2.89, 1 at 2.92 and 1 at 3.05 Å), 4 Sc (1 at 2.99, 2 at 3.06 and 1 at 3.14 Å) and 4 In (1 at 3.11, 2 at 3.18 and 1 at 3.32 Å). Ti2 has 4 Ti (2 at 2.89, 1 at 2.92 and 1 at 3.05 Å), 4 In (1 at 2.90, 2 at 3.01 and 1 at 3.23 Å) and 4 Sc (1 at 3.16, 2 at 3.20 and 1 at 3.25 Å) [anticuboctahedron]. In has 8 Ti at 2.90 to 3.32 Å and 4 Sc (3 at 2.97 and 1 at 3.01 Å) [anticuboctahedron]. The shortest Sc–Sc distance is 3.97 Å.", "The other values and the later notes are of the crystal, and not of that form."]}, "run_times": {"relaxation_and_ground_state": ["The learned potential PET-MAD, first guess at the structure, which DFT may not use (8 atoms): 12 s on 4 vCPUs (Intel Xeon).", "r²SCAN single point, 8 runs: from 8 s (8 atoms, 256 k-points, light settings) to 32 s (8 atoms, 256 k-points, spin-polarised, light settings) on 4 vCPUs (AMD EPYC), summing to 2.4 min.", "r²SCAN single point, 19 runs (spin-polarised): from 9 s (16 atoms, 128 k-points, light settings) to 50 s (32 atoms, 64 k-points, light settings) on 16 vCPUs (AMD EPYC), summing to 6.0 min.", "r²SCAN relaxation, 5 runs (spin-polarised): from 12 s (8 atoms, 240 k-points, 6 steps) to 40 s (16 atoms, 120 k-points, 6 steps) on 16 vCPUs, summing to 2.7 min.", "r²SCAN single point with band energies (8 atoms, 600 k-points, bands at 218 k-points, spin-polarised): 23 s on 16 vCPUs (AMD EPYC).", "Together these used 2.6 vCPU-hours."]}}